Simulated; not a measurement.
{"formula": "MgVAsO6", "space_group": "P-31c", "property": "orbital make-up of the electronic states", "method": {"name": "r²SCAN, with Löwdin's projections of the states", "program": "our DFT code", "known_error": "In our tests on 61 crystals, our DFT code and VASP agreed within 0.05 eV on a centre and 1 point on a share nine times in ten, but another choice of orbitals often changes a share by 10 to 60% of itself, and typically moves a centre by 0.1 eV, or by 0.3 for an early metal's d and 0.7 for a metal's p."}, "notes": ["Our DFT code projects the states on free atoms' orbitals, made orthogonal by Löwdin's method, and our own script averages over energy, so counts and shares are approximate.", "A shell's centre is the mean energy of the middle 80% of its filled states, over all its element's atoms, and its marks are the means around their 10% and 90% points. Its count includes its share of the bonds, so a formally empty shell has one too.", "What a shell has below the lowest energy that is counted, as in the 2s bands of N, O and F, is left out, so its count can be short.", "Energies are from the valence-band top, and states are counted down to −12 eV, or −17 for As 4s. A shell may have gaps between its marks, so its centre is a mean and needn't be a level. Weight in a distant band can pull a mark far out, and the centre too.", "The shares of the highest filled and the lowest empty state are means over any states that are degenerate with them. Those within 0.3 eV can differ, since a flatter band nearby can outweigh that state.", "The rest of the states lies in shells that aren't named, such as most elements' outer s, or in no orbital, as between the atoms. Most metals' empty p shells aren't projected on, so their neighbours' counts and shares take in part of that weight.", "The remaining notes are on the crystal's structure and ground state.", "The gap in r²SCAN is typically 20 to 30% too narrow, by our tests."], "values": {"filled_shells": {"V 3d": {"electrons_per_atom": 2.8, "centre_eV": -3.47, "lower_mark_eV": -5.8, "upper_mark_eV": -1.3}, "As 4s": {"electrons_per_atom": 0.6, "centre_eV": -8.96, "lower_mark_eV": -9.2, "upper_mark_eV": -6.9}, "As 4p": {"electrons_per_atom": 1.1, "centre_eV": -5.42, "lower_mark_eV": -5.9, "upper_mark_eV": -3.2}, "O 2p": {"electrons_per_atom": 4.9, "centre_eV": -2.56, "lower_mark_eV": -5.7, "upper_mark_eV": -0.5}}, "shares_within_0.3_eV_of_the_valence_band_top_percent": {"O 2p": 97, "V 3d": 2, "the rest": 1}, "shares_within_0.3_eV_of_the_conduction_band_bottom_percent": {"V 3d": 74, "O 2p": 18, "As 4s": 4, "the rest": 3}, "shares_of_the_highest_filled_state_percent": {"O 2p": 99, "V 3d": 1, "the rest": 1}, "shares_of_the_lowest_empty_state_percent": {"V 3d": 73, "O 2p": 15, "As 4s": 7, "the rest": 5}}, "structure": {"cell": {"a": 4.832, "c": 9.005}, "sites": [["Mg", "2b", 0, 0, 0], ["V", "2c", "1/3", "2/3", 0.25], ["As", "2d", "2/3", "1/3", 0.25], ["O", "12i", 0.0072, 0.3657, 0.6378]], "relaxed_in": "r²SCAN", "starting_structure": "a calculated one from the Alexandria database"}, "ground_state": {"method": "r²SCAN", "program": "our DFT code", "energy_above_hull_meV_per_atom": 82, "magnetic_order": "none"}, "run_times": {"this_property": ["Our DFT code, r²SCAN single point with density of states (18 atoms, 108 k-points, 1,014-point k-mesh for the density of states): 14 s on 16 vCPUs (AMD EPYC)."]}}